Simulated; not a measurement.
{"formula": "Ba2Sc2O5", "space_group": "Ima2", "property": "dielectric response", "method": {"name": "r²SCAN perturbation theory, at 0 K", "program": "dft", "known_error": "In our tests against measurements, in r²SCAN, electronic permittivities under 5, in transition metals' compounds, were typically 10% off (4 crystals), and static ones under 20 were 4% off (85, mostly measured at room temperature)."}, "notes": ["The indices and the reflectance, at normal incidence, hold well below the gap and above the vibrations, and the polarisability is by Clausius and Mossotti's relation. A single permittivity is a mean over directions, and the single index and the reflectance follow from the mean electronic permittivity. The principal indices are listed lowest first, and the birefringence is their spread.", "Tensors have x along a and y in the plane of a and b, and a Born tensor is that of the atom at its site's listed position, with a row for each direction of the field. An element's sites are numbered in the structure's order.", "The listed frequencies are harmonic, at Γ and transverse, with each degenerate set given once. Stability away from Γ wasn't calculated.", "The static permittivity is for a cell that keeps its shape, so it leaves out any part from a piezoelectric strain.", "The remaining notes are on the crystal's structure and ground state.", "The gap in r²SCAN is typically 20 to 30% too narrow, by our tests."], "caution": "The crystal's structure or ground state is in some doubt; see the notes after the results.", "structure": {"cell": {"a": 16.311, "b": 6.064, "c": 5.935}, "sites": [["Ba", "8c", 0.109, 0.0136, 0], ["Sc", "4a", 0, 0, 0.497], ["Sc", "4b", 0.25, 0.5676, 0.0267], ["O", "4b", 0.25, 0.6573, 0.3466], ["O", "8c", 0.0076, 0.7469, 0.2489], ["O", "8c", 0.1372, 0.0493, 0.4856]], "relaxed_in": "r²SCAN", "starting_structure": "a calculated one from the Alexandria database"}, "values": {"static_permittivity": 18.3, "electronic_permittivity": 3.98, "ionic_permittivity": 14.3, "refractive_index": 1.99, "principal_refractive_indices": [1.988, 1.993, 2.002], "birefringence": 0.014, "reflectance_below_the_gap": 0.11, "electronic_polarisability_Å3_per_formula_unit": 17.5, "static_permittivity_tensor": [[16.5, 0, 0], [0, 17.9, 0], [0, 0, 20.6]], "electronic_permittivity_tensor": [[4.01, 0, 0], [0, 3.95, 0], [0, 0, 3.97]], "born_charges_e": [{"site": "Ba", "mean": 2.63, "tensor": [[2.5, -0.02, -0.09], [-0.11, 2.78, 0.06], [-0.12, 0.07, 2.61]]}, {"site": "Sc1", "mean": 4.11, "tensor": [[3.63, 0.2, 0], [-0.08, 4.42, 0], [0, 0, 4.28]]}, {"site": "Sc2", "mean": 3.27, "tensor": [[4.17, 0, 0], [0, 2.55, -0.05], [0, -0.32, 3.1]]}, {"site": "O1", "mean": -2.31, "tensor": [[-1.99, 0, 0], [0, -2.07, -0.61], [0, -0.8, -2.87]]}, {"site": "O2", "mean": -2.7, "tensor": [[-1.98, 0, 0], [-0.01, -3.11, -0.6], [0, -0.59, -3.0]]}, {"site": "O3", "mean": -2.47, "tensor": [[-3.43, 0.55, -0.16], [0.44, -2.11, 0.05], [-0.12, 0.03, -1.87]]}], "infrared_active_frequencies_cm-1": [85, 93, 95, 103, 108, 119, 143, 155, 171, 173, 174, 180, 191, 200, 214, 215, 218, 240, 253, 257, 277, 279, 285, 293, 328, 333, 335, 350, 389, 390, 404, 406, 423, 446, 528, 579, 591, 621, 720], "permittivity_that_each_adds": [0.02, 0.36, 0.01, 0.05, 0.06, 1.25, 0.97, 1.07, 0.0, 0.03, 0.13, 0.38, 2.13, 0.28, 0.06, 0.03, 0.17, 0.01, 0.19, 1.94, 0.67, 1.76, 0.22, 0.06, 1.4, 0.03, 0.0, 0.03, 0.05, 0.11, 0.07, 0.0, 0.11, 0.05, 0.16, 0.23, 0.22, 0.0, 0.02], "other_optical_frequencies_cm-1": [90, 95, 127, 189, 209, 268, 281, 325, 373, 440, 499, 650], "highest_polar_longitudinal_frequency_cm-1": 734}, "ground_state": {"method": "r²SCAN", "program": "dft", "energy_above_hull_meV_per_atom": 33, "magnetic_order": "none"}, "notes_on_the_results": {"notes": ["Of the 14.3 that the ions add to the mean permittivity, 2.13 comes from the vibration at 191 cm⁻¹ (kinetic energy 60% O and 31% Sc), 1.94 from that at 257 cm⁻¹ (55% O and 45% Sc) and 1.76 from that at 279 cm⁻¹ (58% O and 42% Sc). The lowest vibration that adds 0.1 or more is at 93 cm⁻¹ (60% Ba, 24% O and 16% Sc), and adds 0.36. The polar vibrations' mean frequency, weighted by what each adds and taken over inverse squares, is 188 cm⁻¹.", "The lowest optical vibration's kinetic energy is 98% Ba, and the highest one's 94% O.", "The remaining notes are on the crystal's structure and ground state.", "Another structure of this formula, one from the Materials Project in space group Pbam, lies 15 meV per atom below the crystal."]}, "run_times": {"this_property": ["r²SCAN DFPT Γ-point phonons, permittivity and Born charges with their ground state (18 atoms, 32 k-points, further k-points of its own for the field's response): 61 s on 16 vCPUs (Intel Xeon)."]}}